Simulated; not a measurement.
{"formula": "NaBiF4", "space_group": "P4/mmm", "property": "band gap", "method": {"name": "HSE06, without phonons or spin–orbit coupling, but for the values that name the coupling", "program": "dft", "known_error": "In our tests on 56 compounds of Tl, Pb or Bi, HSE06 without spin–orbit coupling missed the measured gap by 0.5 eV on average, and was usually too wide."}, "notes": ["The change that spin–orbit coupling makes to the gap is from HSE06 made self-consistent with it.", "In our tests on 16 gaps under 4 eV, HSE06 with the coupling was 0.2 eV narrower than measured on average, and it can be 1 eV narrower in an ionic crystal."], "structure": {"cell": {"a": 3.92, "c": 5.537}, "sites": [["Na", "1a", 0, 0, 0], ["Bi", "1d", 0.5, 0.5, 0.5], ["F", "4i", 0, 0.5, 0.2594]], "relaxed_in": "r²SCAN", "starting_structure": "a calculated one, made by putting other elements into a structure from the Materials Project or the Crystallography Open Database and relaxing it with the learned potential PET-OMat"}, "values": {"band_gap_eV": 5.09, "gap_type": "indirect", "valence_top_at": "A", "conduction_bottom_at": "Z", "least_direct_gap_eV": 6.48, "least_direct_gap_at": "Z", "band_gap_with_spin_orbit_eV": 4.5, "least_direct_gap_with_spin_orbit_eV": 5.91}, "ground_state": {"method": "r²SCAN", "program": "dft", "energy_above_hull_meV_per_atom": 15, "band_gap_eV": 4.24, "band_gap_with_spin_orbit_eV": 3.66, "magnetic_order": "none"}, "notes_on_the_results": {"notes": ["The remaining notes are on the crystal's structure and ground state.", "The crystal lies 15 meV per atom above another structure of this formula, one from our own calculations in space group P3."]}, "run_times": {"this_property": ["HSE06 single point (6 atoms, 64 k-points): 5 s on 16 vCPUs (AMD EPYC).", "HSE06 single point with band energies (6 atoms, 75 k-points, bands at 2 k-points): 5 s on 16 vCPUs (AMD EPYC).", "HSE06+SOC single point with band energies (6 atoms, 75 k-points, bands at 2 k-points): 34 s on 16 vCPUs (AMD EPYC).", "Together these used 12 vCPU-minutes."]}}